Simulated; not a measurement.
{"step": "Si3H8* + Br* → SiH3SiH2SiH2* + HBr*", "face": "C49-TiSi₂(021)", "about": "Part of a network of reactions for the thermal atomic layer deposition of TiSi2 on itself. The slab was cut from the crystal at rev-vdW-DF2's lattice (a = 3.537, b = 13.585, c = 3.572 Å), and is 8.6 Å thick, with its lowest 56% of atoms held and Si outermost. In rev-vdW-DF2 it had the lowest surface energy, by only 0.1%, of 34 endings of 9 low-index faces that aren't polar, each in its smallest cell, at chemical potentials midway between those of the film's equilibria with its two neighbouring solids. In rev-vdW-DF2's tests of this slab with Cl, CO and an adatom, a finer k-mesh than the energies' moved an energy of adsorption by up to 0.010 eV (0.7%), a wider cell (where the site was the same) by 0.01 eV (0.8%), and more held layers by 0.04 eV (3.3%), where the percentages are of those energies' mean size. By rev-vdW-DF2's static energies this ending would take up more Si even at the film's Si-poor limit, so a lone fragment here binds to a face that would probably be partly covered. The solid TiSi2 of a cycle's reactions is the usual form, against which this one's static energy is -0.015 eV an atom in rev-vdW-DF2. The film is taken to be this form of the crystal, though it may grow in another, or be amorphous.", "method": "Plane-wave PAW DFT in our DFT code. rev-vdW-DF2 made the structures and vibrations, from starts that learned potentials proposed, and r²SCAN+rVV10, optB88-vdW and RPBE are single points on those structures. optB88-vdW is close kin to rev-vdW-DF2, so their agreement shows little, and RPBE has no dispersion, so it binds large fragments too weakly. A star marks what is adsorbed. Each fragment is alone in its cell on a clean face, where a film that grows is crowded and rough. Energies are electronic, with no zero-point energy unless they say so. The slab is Ti30Si60, with its lowest 50 atoms held, in a cell of 1.36 nm² by 27.5 Å, with a dipole correction. Its k-mesh is 2×2 shifted for structures and 3×3 for energies, which are extrapolated from a Gaussian smearing of 0.2 eV. Each energy had a search for lower electronic states. rev-vdW-DF2's also tested for a magnet, and the other methods have spin only where it found one. Wavenumbers are with the slab held still, so by the reduced mass the stretch of a bond to one of its atoms is too low, by up to about half where that atom is much the lighter. Reactants and products are each at their lowest found, and apart, from runs that aren't among those timed here. For a metal complex that any cycle doses, a whole silane, H2, O2, O3 and N2O, that is only among the forms in which it lands from the gas. Atoms count as bonded within 1.22 times the sum of their covalent radii plus 0.1 Å, and hollows of different stacking aren't told apart.", "search": "The learned potential PET-MAD began 36 scans and 80 guesses with the bonds half made, and refined the lowest, which it also tried at 24 other places. Another learned potential climbed from 32 copies of the lowest tops. DFT tried 2 of the lowest paths, and a lower one may exist. Moves between sites and conformers are taken to be faster than the step. One calculator jumped between all these structures, which is the likely cause of any warning on its trajectory's energy.", "known_errors": ["Against 15 barriers of small molecules on Ru, Rh, Ir and NiAl, derived from measurements (three are those of functionals that match molecular beams, one of them RPBE), the mean absolute error was 0.41 eV (46% of the mean size) in rev-vdW-DF2, 0.50 (55%) in r²SCAN+rVV10, 0.35 (39%) in optB88-vdW and 0.16 (18%) in RPBE. On average rev-vdW-DF2 put the 7 from the gas 0.56 eV (77%) too low, the 5 splittings on the surface 0.29 eV (31%) too low and the 3 recombinations 0.28 eV (22%) too high. In rev-vdW-DF2, 29 differences between them of over 0.2 eV (0.87 on average) were 58% off, and 86% had the right sign. So rev-vdW-DF2 missed our pass mark (0.2 eV and 25%, with differences under 50% off and 85% right in sign). RPBE met it. Trends between faces are barely tested. No measured case had a halogen, a precursor or a large ligand, or was on Mo or a silicide.", "A random 162 steps were searched again on PET-MAD alone, about three times as hard and from another seed. In rev-vdW-DF2 its top was over 0.1 eV lower (about 14% of a typical barrier) in 24, and that much higher in 11. Only 10 of the lower ones were converged saddles that lead to the products, and those were at most 0.5 eV lower.", "As a test of the program alone, VASP made r²SCAN+rVV10 single points on the same structures for 1099 steps of smaller fragments without spin. Its barriers differed from our DFT code's by a mean 0.004 eV (0.6% of their mean size), and by at most 0.03."], "outcome": "The top is a saddle that was converged on DFT's forces, with a negative curvature along its mode. DFT relaxations from its two sides gave the structures before and after it. Those could stop at 0.05 eV/Å, so either may be a shelf and no true minimum.", "top_above_the_reactants_eV": {"rev-vdW-DF2": 1.33, "r²SCAN+rVV10": 1.48, "optB88-vdW": 1.18, "RPBE": 0.97, "range": "0.51 eV, 41% of their mean size (0.30 eV without RPBE)"}, "rates": {"about": "By transition-state theory, at kT/h over the highest in free energy of the top and the two sides, with no tunnelling, diffusion or count of equivalent paths. Where two fragments meet, a constant is per site, and is to be multiplied by both coverages. The adsorbate's atoms vibrate harmonically on a rigid slab, with imaginary modes and those under 50 cm⁻¹ raised to that, which understates the entropy of what is loosely bound.", "°C": [200, 300, 400], "forward": {"rev-vdW-DF2_zero_point_change_to_the_top_eV": -0.08, "rev-vdW-DF2_prefactor_over_the_top_at_300_°C_per_s": "3.4e+13", "log10_rate_constant_per_s": {"rev-vdW-DF2": [0.1, 2.6, 4.2], "r²SCAN+rVV10": [-1.4, 1.3, 3.1], "optB88-vdW": [1.7, 3.9, 5.4], "RPBE": [4.0, 5.7, 6.9], "range": [5.4, 4.4, 3.8], "range_without_RPBE": [3.1, 2.6, 2.3]}}, "backward": {"rev-vdW-DF2_zero_point_change_to_the_top_eV": -0.08, "rev-vdW-DF2_prefactor_over_the_top_at_300_°C_per_s": "7.4e+12", "log10_rate_constant_per_s": {"rev-vdW-DF2": [10.1, 10.7, 11.0], "r²SCAN+rVV10": [9.9, 10.5, 10.9], "optB88-vdW": [10.4, 10.9, 11.2], "RPBE": [10.8, 11.2, 11.5], "range": [0.9, 0.7, 0.6], "range_without_RPBE": [0.5, 0.4, 0.3]}}}, "in_rev-vdW-DF2": {"apart": {"Si3H8*": "Si to 1 Si and 1 Ti (×2); H to 1 Ti; H to 1 Si and 1 Ti", "Br*": "Br to 1 Si and 1 Ti", "HBr*": "no bond to the slab", "SiH3SiH2SiH2*": "Si to 1 Si and 1 Ti; H to 1 Ti (×2); Si to 1 Ti"}, "along_the_path": {"before": {"eV_against_the_top_on_the_structures_mesh": -0.36, "parting_Si1–H3_Å": 1.75, "forming_H3–Br12_Å": 2.73, "bonded": "Si to 1 Si and 1 Ti; H to 1 Ti; H to 1 Si; Br to 1 Si"}, "top": {"eV_against_the_top_on_the_structures_mesh": 0.0, "parting_Si1–H3_Å": 2.15, "forming_H3–Br12_Å": 1.75, "bonded": "Si to 1 Si and 1 Ti; H to 1 Ti; Br to 1 Si"}, "after": {"eV_against_the_top_on_the_structures_mesh": -0.35, "parting_Si1–H3_Å": 3.75, "forming_H3–Br12_Å": 1.48, "bonded": "Si to 1 Si and 1 Ti; H to 1 Ti"}}, "at_the_top": {"bonds_to_the_slab_Å": {"Si1–Si(s)": [2.34], "Si1–Ti(s)": [2.79], "H2–Ti(s)": [1.92], "Br12–Si(s)": [2.66]}, "own_bonds_Å": {"Si1–H2": 1.59, "Si1–H4": 1.5, "Si1–Si5": 2.36, "Si5–H6": 1.5, "Si5–H7": 1.49, "Si5–Si8": 2.35, "Si8–H9": 1.5, "Si8–H10": 1.5, "Si8–H11": 1.49, "H3–Br12": 1.75}, "bader_charge_e": -0.42, "bader_charges_e": {"Si1": 1.03, "Si5": 1.37, "Si8": 1.97, "Br12": -0.35}, "work_function_eV": {"clean": 4.95, "with_it": 4.76}, "d_band_centre_of_the_bonded_atoms_when_clean_eV": 1.01, "largest_move_of_a_slab_atom_Å": 0.23, "wavenumbers_cm-1": "566i 26 38 60 77 87 91 131 148 155 193 272 339 377 389 452 464 480 501 576 618 665 687 742 838 880 900 911 1170 1562 2119 2126 2130 2143 2148 2153", "structure_Å": "Si1 0.00 0.00 1.49; H2 1.03 1.10 0.97; H3 -1.48 -1.56 1.38; H4 -1.05 0.84 2.14; Si5 1.17 -1.29 3.08; H6 0.40 -1.10 4.35; H7 1.12 -2.74 2.71; Si8 3.37 -0.54 3.43; H9 3.75 -0.79 4.85; H10 3.46 0.93 3.17; H11 4.33 -1.25 2.53; Br12 -2.43 -2.56 2.45; Ti(s) 0.91 1.01 -0.95; Si(s) -0.90 -1.08 -0.38; Si(s) -3.04 -3.53 0.04"}}, "run_times": ["a search for a fragment's poses with the learned potential PET-MAD (101 atoms): 1,217 s on 16 vCPUs (Intel Xeon).", "a search for a step's saddles with the learned potential PET-MAD (102 atoms): 3,062 s on 16 vCPUs (AMD EPYC).", "rev-vdW-DF2 search for a saddle and its ends in our DFT code, with the learned potential PET-MAD choosing the steps, 2 runs (102 atoms): 304 to 626 s each on 16 vCPUs (AMD EPYC, Intel Xeon).", "rev-vdW-DF2 relaxation of a slab in our DFT code (90 atoms): 52 s on 16 vCPUs (Intel Xeon).", "rev-vdW-DF2 single point on a slab in our DFT code, with a search for lower electronic states, 3 runs (90 to 102 atoms): 22 to 495 s each on 16 vCPUs (AMD EPYC, Intel Xeon).", "r²SCAN+rVV10 single point on a slab in our DFT code, with a search for lower electronic states, 2 runs (90 to 102 atoms): 124 to 163 s each on 16 vCPUs (AMD EPYC).", "optB88-vdW single point on a slab in our DFT code, with a search for lower electronic states, 2 runs (90 to 102 atoms): 55 to 68 s each on 16 vCPUs (AMD EPYC, Intel Xeon).", "RPBE single point on a slab in our DFT code, with a search for lower electronic states, 2 runs (90 to 102 atoms): 38 to 43 s each on 16 vCPUs (AMD EPYC).", "searches for saddles and their ends with a learned potential, and not DFT (102 atoms): 38 s on one shared H100.", "rev-vdW-DF2 force constants of an adsorbate by finite differences in our DFT code, 2 runs (102 atoms): 492 to 501 s each on 16 vCPUs (AMD EPYC)."]}